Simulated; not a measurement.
{"formula": "La3YO6", "space_group": "Ia-3", "property": "point defect", "of": {"defect": "Zr on La's site"}, "method": {"name": "r²SCAN supercell at one k-point, searched from several starting structures in PBEsol, relaxed in VASP, given its energies by single points in our DFT code, corrected for its size, and set against HSE06's band edges, with VASP's changes of energy in a larger supercell of 160 atoms", "program": "VASP 6.6.1 for the supercells' structures, with our DFT code for their energies, our DFT code for the band edges and the permittivity, and pydefect 0.10.1 for the correction", "known_error": "Twenty donors' levels were 0.15 eV from measured ones on average, but the seven deeper than 0.1 eV were 0.4 off and the worst 1.4; formation energies were 0.5 eV off for Schottky and Frenkel pairs, nearly all in halides, and a like calculation of neutral oxygen vacancies was 0.8 eV off; those tests had no larger supercell. All those tests but the oxygen vacancies' had VASP's energies for the supercells, and not our DFT code's. The cells weren't relaxed again in our DFT code, which would usually change the energies only slightly."}, "notes": ["The remaining notes are on the crystal's structure and ground state.", "The gap in r²SCAN is typically 20 to 30% too narrow, by our tests."], "caution": "Some of these results are doubtful; see the notes after them.", "values": {"host_band_gap_eV": 4.52, "stable_charges": [1, 0], "further_charges_may_be_stable": true, "transition_levels": [{"charges": "+1/0", "above_valence_band_eV": null, "below_conduction_band_eV": null}], "formation_energy_with_fermi_level_at_valence_band_top_eV": {"+1": -3.58, "0": null, "-1": 5.48}, "formation_energy_with_fermi_level_in_mid_gap_eV": -1.32, "growth_for_these_energies": {"favours_the_defect": "most", "chemical_potentials_from_elements_at_0_K_eV": {"Zr": -0.09, "La": -0.5}, "in_equilibrium_with": ["the phases into which the crystal would decompose, in its place", "solid La₂O₃ from the Materials Project", "solid Zr₃O from the Materials Project", "solid La₂Zr₂O₇ from the Materials Project"]}}, "structure": {"cell": {"a": 11.192}, "sites": [["La", "24d", 0.2815, 0, 0.25], ["Y", "8a", 0, 0, 0], ["O", "48e", 0.0954, 0.1343, 0.6266]], "relaxed_in": "r²SCAN", "starting_structure": "an ordered model of a disordered alloy, made by putting other elements into a structure from the Materials Project or the Crystallography Open Database and relaxing it with the learned potential PET-OMat"}, "ground_state": {"method": "r²SCAN", "program": "our DFT code", "energy_above_hull_meV_per_atom": 23, "magnetic_order": "none"}, "notes_on_the_results": {"notes": ["Charges from +1 to −1 were calculated, in a supercell of 80 atoms whose images lie 11.2 Å apart. There, at one mean-value k-point, away from Γ, VASP relaxed 15 defect structures with PBEsol, and then, with r²SCAN, the best at each charge that the defect held. A relaxation stops, often at its first step in the second functional, once it is predicted to gain under 4 meV more in the first or 8 meV in the second, and that gain is counted. One that runs out of steps may have up to 50 meV left. The size correction (after Kumagai and Oba) uses a static permittivity of 16.4.", "Aligned by the mean electrostatic potential, HSE06's valence-band top lies 0.69 eV below r²SCAN's, and its conduction-band bottom 0.33 eV above r²SCAN's, whose gap is 3.50 eV with the supercell's settings. Unless it is said below, a deep level stays put while those edges move, so its depth changes by that edge's shift.", "The formation energies and levels are from single points in our DFT code with r²SCAN, at the same k-point, on the structures that VASP relaxed: the perfect cell's and the defect's at charges of +1 and −1. The elements' energies are our DFT code's too, as the chemical potentials are. The structures, the spins, the orbitals that decide which states count, the trapped electron's binding, the band masses and the changes in the larger supercell are VASP's. So are r²SCAN's own gap and band edges above.", "With r²SCAN, VASP also relaxed the states that are stable or nearly so in a larger supercell, of 160 atoms whose images lie 15.8 Å apart, and corrected them likewise. That changed their energies by −0.04 eV at +1 and +0.03 eV at −1. The results include those changes, while the structures and any other state's energy are the first cell's. Counting from the valence-band top, the first cell alone gave (+1/0) not settled; (0/−1) not settled.", "The level (+1/0) isn't settled: at a charge of 0, the search for a trapped electron found only one that has at most a quarter of its orbital on any one atom, and whose depth this method can't give. It isn't known whether the defect can turn negative.", "At a charge of +1, it has 6 O at 2.12 to 2.23 Å, where La had 6 O at 2.41 to 2.46 Å.", "At a charge of −1 it or the atoms near it can rearrange, but the best such structure that was found misses being stable by 0.04 eV where it comes nearest: it has 5 O at 2.11 to 2.38 Å, where La had 6 O at 2.41 to 2.46 Å (of which 1 O is now 3.31 Å away), and lies 0.4 Å off the site.", "These energies put the crystal 23 meV per atom above its competing phases of other formulas, which is within the functional's error, so it is taken as level with them, which narrows the chemical potentials' range or fixes them.", "Where Zr has a partly filled d or f shell, its levels are less sure, since r²SCAN misplaces such a shell. Much of the conduction-band bottom lies on La, whose 4f levels r²SCAN misplaces, so the defect's levels are less sure than usual.", "These further numbers aren't settled. At a charge of 0 the search for a trapped electron found one that is bound by 0.26 eV, but only 19% of it lies on its leading atom. The distortion that traps the electron costs 1.20 eV, so that its light would peak at 3.07 eV.", "These numbers aren't settled, and are only for information. With the Fermi level at the valence-band top, the formation energy came out at 0.91 eV or less at a charge of 0. A bound isn't a run's energy, but that of the next charge with a weakly bound carrier added.", "O₂ is taken as no richer than at 1000 K and 1 bar, and all else is at 0 K. With the Fermi level less than 3.58 eV above the valence-band top its energy is below zero, so it would form until it had pushed the Fermi level back.", "Only the nearest neighbours are listed, so longer bonds may be left out. HSE06 often makes so wide a gap too narrow, by a few tenths of an eV or, in the widest, by over 2 eV, so levels may lie further from one edge or both than is given, and one just inside the true gap may be missed. The edges' error also passes into the formation energies of charged states, and of those with a shallow or localised carrier.", "The remaining notes are on the crystal's structure and ground state.", "Another structure of this formula, one built by analogy in space group R-3, lies 20 meV per atom below the crystal."]}, "run_times": {"this_property": ["Our DFT code, r²SCAN single point (40 atoms, 3×3×3 k-mesh): 16 s on 4 vCPUs (AMD EPYC).", "Our DFT code, HSE06 single point with band energies (40 atoms, 2×2×2 k-mesh, bands at 1 k-point): 2.9 min on 16 vCPUs (AMD EPYC).", "Our DFT code, r²SCAN single point with band energies (40 atoms, 3×3×3 k-mesh, bands at 4 k-points): 8 s on 16 vCPUs (AMD EPYC).", "Our DFT code, r²SCAN DFPT Γ-point phonons, permittivity and Born charges with their ground state (40 atoms, 3×3×3 k-mesh, further k-points of its own for the field's response): 2.1 min on 16 vCPUs (AMD EPYC).", "pydefect, finite-size charge corrections, 24 runs: 2 to 11 s each on 4 vCPUs (AMD EPYC), summing to 92 s.", "Our DFT code, r²SCAN single point, 3 runs (80 atoms, 1 k-point): from 44 s (charged cell) to 82 s on 4 vCPUs (Intel Xeon), summing to 3.0 min.", "Its runs, timed or not, include those on the perfect crystal, and any on an element, but not those behind its hull of competing phases."]}}